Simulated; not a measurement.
{"formula": "CeGdS3", "space_group": "Pnma", "property": "magnetic ground state among collinear orders", "method": {"name": "r²SCAN", "program": "dft", "known_error": "On compounds of Ce, Yb and the actinides in our tests, it told rightly whether a magnet has a net moment or is an antiferromagnet in 29 of 41, and gave moments to 30 of 43 that have no magnetic order."}, "notes": ["The moments are spins alone, and a site's is that within a sphere whose radius is about 0.4 of its atom's shortest bond.", "r²SCAN leaves the 4f electron of trivalent Ce at the Fermi level, which can make an insulator a metal. A partly filled 4f shell has several states in r²SCAN, and a calculation can end in one that is up to 0.1 eV per atom above the lowest.", "Beside the open 4f shell of trivalent Ce, Eu or Yb, the gap in r²SCAN usually opens at the 4f levels, and was 4 to 8 times too narrow in our tests on five oxides.", "The moment on Ce is the spin alone, without the orbital moment, which opposes the spin and is usually larger."], "caution": "Some of these results are doubtful; see the notes after them.", "structure": {"cell": {"a": 7.455, "b": 4.034, "c": 15.486}, "sites": [["Ce", "4c", 0.1423, 0.25, 0.202], ["Gd", "4c", 0.2676, 0.25, 0.9564], ["S", "4c", 0.012, 0.25, 0.3945], ["S", "4c", 0.1498, 0.25, 0.7829], ["S", "4c", 0.3734, 0.25, 0.5636]], "relaxed_in": "r²SCAN", "starting_structure": "a guess, made by putting other elements into another crystal's structure, and relaxing or resizing it with learned potentials"}, "values": {"magnetic_order": "ferrimagnetic", "kind_of_order_is_decided_in_this_method": false, "net_moment_μB_per_formula_unit": 1.0, "magnetisation_T": 0.1, "site_moments_μB": {"Ce": 0.97, "Gd": [6.97, -6.97]}, "list_of_orders_from_another_structure_or_filling": [{"order": "spins opposed in none of the Ce–Gd pairs at 3.93 Å, all of the Gd–Gd pairs at 4.01 Å, half of the Ce–Gd pairs at 5.46 Å, all at 5.61 Å and all at 5.95 Å", "energy_meV_per_magnetic_atom": -15.2}, {"order": "spins opposed in all of the Ce–Gd pairs at 3.93 Å, all of the Gd–Gd pairs at 4.01 Å, half of the Ce–Gd pairs at 5.46 Å, none at 5.61 Å and none at 5.95 Å", "energy_meV_per_magnetic_atom": -14.8}, {"order": "spins opposed in none of the Ce–Gd pairs at 3.93 Å, all of the Gd–Gd pairs at 4.01 Å, half of the Ce–Gd pairs at 5.46 Å, all at 5.61 Å and none at 5.95 Å", "energy_meV_per_magnetic_atom": -14.7}, {"order": "the ground state's order (spins opposed in half of the Ce–Gd pairs at 3.93 Å, none of the Gd–Gd pairs at 4.01 Å, half of the Ce–Gd pairs at 5.46 Å, half at 5.61 Å and half at 5.95 Å)", "energy_meV_per_magnetic_atom": -12.1}, {"order": "parallel spins", "energy_meV_per_magnetic_atom": 0}, {"order": "Ce opposed to Gd (spins opposed in all of the Ce–Gd pairs at 3.93 Å, none of the Gd–Gd pairs at 4.01 Å, all of the Ce–Gd pairs at 5.46 Å, all at 5.61 Å and all at 5.95 Å)", "energy_meV_per_magnetic_atom": 45}]}, "ground_state": {"method": "r²SCAN", "program": "dft", "energy_above_hull_meV_per_atom": 0}, "notes_on_the_results": {"notes": ["By their coarse meshes of k-points, the list's energies can be several meV off.", "The runs in the list of orders had another structure, spin state or filling of the orbitals than the ground state, so their energies don't measure the coupling of its spins.", "Learned potentials relaxed some other structures of this formula and put them higher, and DFT didn't calculate them, so one may still be lower.", "The magnetic order is undecided, since the lowest states are too close to rank with confidence. One of them has a net moment of 8.0 μB per formula unit, and the values are for another. Spins are opposed in half of the Ce–Gd pairs at 3.92 Å and in none of the Ce–Ce pairs at 4.01 Å. The pairs that S bridges at over 140° are Ce–S–Gd at 5.62 Å (155°) and 5.98 Å (160°), half opposed; and Ce–S–Ce at 5.69 Å (156°), all parallel.", "This is the lowest state found from 54 collinear starts. The list's distances and energies, per Ce or Gd atom, are from rougher runs with fewer k-points, on the structure to which parallel spins first relaxed. With the two compared states relaxed and with the full k-points, this state lies 0.2 meV per Ce or Gd atom below parallel spins. The order that is lowest in the list ends 1.5 meV per Ce or Gd atom above this one. The list leaves out further states, from −14.7 up.", "Parallel spins gain 63 meV per Ce or Gd atom by a distortion that changes the crystal's symmetry, to which an opposed order led, and the comparison allows for that. Much of that gain may come from another filling of the f orbitals, and not from the atoms' moves.", "A distortion to a lower symmetry shifts atoms by up to 0.02 Å, which is averaged out in the structure that is given. Before that averaging, Ce has 8 S at 2.82 to 3.14 Å."]}}